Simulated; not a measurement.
{"material": "Co2Al9", "space_group": "P2_1/c (14)", "method": "Plane-wave PAW DFT in our DFT code, on a perfect, fully ordered crystal, which may really be disordered, or stable only at another pressure or temperature. The main method, r²SCAN, relaxed it at 0 K within its space group, and searched its primitive cell for a lower electronic or magnetic state. Its Fermi surface is in r²SCAN, PBEsol, LAK (the meta-GGA of Lebeda, Aschebrock and Kümmel) and HSE06, all from that structure and any moments, with no further search. Spin–orbit coupling is left out unless it's named. The interpolated bands were cut into sheets at a row of energies, for a thermal mean at 295 K, and Chambers's formula was summed over the electrons' semiclassical orbits on them, without magnetic breakdown. Except in any section on phonons, the scattering isn't calculated. Every state is assumed to have either the same mean free path λ or the same relaxation time, whose size then cancels from the weak-field Hall coefficient. In PBEsol the sheets are the program's coarser ones, since the run with the usual ones failed. The Hall tensors for assumed scattering in PBEsol, at 295 K, and any bands' parts of them, come instead from further runs, in which our own code summed the weak-field limit of Chambers's formula over the sheets' triangles, with no orbits. Those sheets were cut at the usual accuracy.", "definitions": "The Hall tensor R is that of E = (R B) × J, and is negative for electrons. Its mean is a third of its trace. The Hall density is 1/|eR|, from that mean, and counts the carriers only for a single round pocket. ρλ is the resistivity times an equal path, and its mean is that of the mean conductivity. The Hall mobility is the size of the mean R over the mean resistivity, so in an anisotropic metal it mixes directions. It's left out where the anisotropy is extreme, or puts it above the mobility for every choice of axes. The ballistic conductance is per area of the named plane. x lies along a, y in the plane of a and b, and z at right angles to both.", "tests": "Our tests, as shares of a Hall tensor's largest component (or of 0.5e-10 m³/C, if that is more), for assumed scattering: in the main method, finer meshes and sheets moved about 4,000 metals' tensors at 0 K by a median 0.3%, about one in 100 by over 10%, and the worst by 56%. Our own sum over the triangles stands in for the orbits where the usual sheets failed, where ρλ differs over tenfold between directions, or where the tensors at 0 and 295 K lie very far apart. In PBEsol, VASP with BoltzTraP2 repeated 131 cells of up to 8 atoms within a median 2.5% for equal paths and 5% for equal times, though a tenth were over about 20% off, and the worst 73%. The finer settings moved the mean transverse magnetoresistance at 100 T nm by a median 0.3% of itself and up to 20%, where it's over 0.001%. HSE06's k-mesh is twice as coarse as the others', and neither it nor the phonons' meshes were tested.", "lab_check": "Our Hall coefficients missed their lab check, which was fixed beforehand for equal paths. In 15 nonmagnetic compounds at room temperature, two of them silicides and none an aluminide, the main method's differed from the measured ones by a median 59%, with one sign wrong, and 5 of 14 elements' signs were wrong too. For equal times the compounds' differed by 57%, with no sign wrong. With the phonons' own scattering they differed by 39%, with no sign wrong, in the 14 that gave a value. Most of the measurements are of films or were read off figures, and three doubtful ones were left out. Other studies of three of our worst misses, which we looked for only afterwards, differ from those used by up to tenfold and lie nearer to ours, so these figures may overstate our errors up to twofold.", "series": ["Crystals in P2_1/c with 2+4+4+4+4 Al and 4 X in the primitive cell: Hall coefficients"], "doubts": ["Some of these results are doubtful; see the notes after them."], "with_the_phonons'_scattering": "Its phonons weren't calculated, so its stability is unchecked too.", "Hall_coefficient_at_295_K_for_assumed_scattering_1e-10_m3_C": {"r²SCAN": {"equal_mean_free_paths": {"xx": 3.03, "xz": -0.3, "yy": 1.33, "zx": -0.183, "zz": 3.22, "mean": 2.52}, "equal_relaxation_times": {"xx": 0.862, "xz": 3.58, "yy": 1.38, "zx": 2.27, "zz": 2.84, "mean": 1.7}}, "PBEsol": {"equal_mean_free_paths": {"xx": 3.45, "xz": -0.468, "yy": 1.11, "zx": -0.343, "zz": 2.99, "mean": 2.52}, "equal_relaxation_times": {"xx": 1.68, "xz": 2.88, "yy": 1.33, "zx": 1.82, "zz": 3.2, "mean": 2.07}}, "LAK": {"equal_mean_free_paths": {"xx": 2.95, "xz": -0.429, "yy": 1.89, "zx": -0.26, "zz": 3.17, "mean": 2.67}, "equal_relaxation_times": {"xx": 0.6, "xz": 3.75, "yy": 1.72, "zx": 2.35, "zz": 2.93, "mean": 1.75}}, "HSE06": {"equal_mean_free_paths": {"xx": 5.23, "xz": -1.6, "yy": 2.87, "zx": -1.06, "zz": 4.91, "mean": 4.33}, "equal_relaxation_times": {"xx": 2.26, "xz": 3.45, "yy": 2.44, "zx": 2.08, "zz": 3.91, "mean": 2.87}}}, "its_mean_for_equal_paths": {"sign": "All 4 methods with a value have it positive, though they share that assumption.", "range_across_methods_1e-10_m3_C": 1.81, "as_percent_of_their_mean_size": 60.0}, "from_that_mean": {"r²SCAN": {"sign": "as of holes", "Hall_density_1e22_per_cm3": 2.47, "Hall_density_per_atom": 0.363, "Hall_mobility_for_each_nm_of_path_cm2_V_s": 0.965}, "PBEsol": {"sign": "as of holes", "Hall_density_1e22_per_cm3": 2.48, "Hall_density_per_atom": 0.365, "Hall_mobility_for_each_nm_of_path_cm2_V_s": 1.0}, "LAK": {"sign": "as of holes", "Hall_density_1e22_per_cm3": 2.34, "Hall_density_per_atom": 0.343, "Hall_mobility_for_each_nm_of_path_cm2_V_s": 0.975}, "HSE06": {"sign": "as of holes", "Hall_density_1e22_per_cm3": 1.44, "Hall_density_per_atom": 0.212, "Hall_mobility_for_each_nm_of_path_cm2_V_s": 1.58}}, "by_band_in_r²SCAN_for_equal_paths": {"about": "The bands near the Fermi level, upwards in energy, but for those with next to no part. Two that a screw axis sticks together on a face of the zone count as one.", "bands": [{"percent_of_the_conductivity": 5.8, "part_of_the_mean_Hall_coefficient_1e-10_m3_C": 2.39}, {"percent_of_the_conductivity": 90.3, "part_of_the_mean_Hall_coefficient_1e-10_m3_C": 2.25}, {"percent_of_the_conductivity": 3.9, "part_of_the_mean_Hall_coefficient_1e-10_m3_C": -2.11}]}, "magnetoresistance": {"about": "The rise of the resistivity in a field, in % and to no finer than 0.001, for equal paths. It depends only on the field times the path. A mean is over fields and currents along x, y and z. These values have no lab check.", "transverse_mean": {"r²SCAN": {"100 T nm": 3.2, "1000 T nm": 67.0}, "PBEsol": {"100 T nm": 3.3, "1000 T nm": 70.0}, "LAK": {"100 T nm": 3.0, "1000 T nm": 64.0}, "HSE06": {"100 T nm": 3.0, "1000 T nm": 64.0}}, "longitudinal_mean": {"r²SCAN": {"100 T nm": 1.7, "1000 T nm": 31.0}, "PBEsol": {"100 T nm": 1.8, "1000 T nm": 32.0}, "LAK": {"100 T nm": 1.5, "1000 T nm": 29.0}, "HSE06": {"100 T nm": 1.5, "1000 T nm": 29.0}}, "in_r²SCAN_at_100_T_nm": {"field along x": {"current along x": 1.2, "current along y": 2.7, "current along z": 3.0}, "field along y": {"current along x": 2.9, "current along y": 1.8, "current along z": 5.2}, "field along z": {"current along x": 2.2, "current along y": 3.5, "current along z": 2.1}}}, "Fermi_surface": {"r²SCAN": {"rho_lambda_1e-16_ohm_m2": {"xx": 18.8, "xz": 2.29, "yy": 38.9, "zx": 2.29, "zz": 28.6, "mean": 26.2}, "mean_speed_1e5_m_s": 5.4, "ballistic_conductance_1e15_S_m2": {"(001)": 0.286, "(100)": 0.357, "(010)": 0.225, "(110)": 0.297, "(101)": 0.288, "(011)": 0.242, "(111)": 0.278}}, "PBEsol": {"rho_lambda_1e-16_ohm_m2": {"xx": 18.0, "xz": 1.93, "yy": 37.2, "zx": 1.93, "zz": 27.4, "mean": 25.1}, "mean_speed_1e5_m_s": 5.15, "ballistic_conductance_1e15_S_m2": {"(001)": 0.298, "(100)": 0.372, "(010)": 0.235, "(110)": 0.31, "(101)": 0.304, "(011)": 0.253, "(111)": 0.292}}, "LAK": {"rho_lambda_1e-16_ohm_m2": {"xx": 19.5, "xz": 2.65, "yy": 41.9, "zx": 2.65, "zz": 29.9, "mean": 27.4}, "mean_speed_1e5_m_s": 5.42, "ballistic_conductance_1e15_S_m2": {"(001)": 0.275, "(100)": 0.345, "(010)": 0.212, "(110)": 0.283, "(101)": 0.276, "(011)": 0.23, "(111)": 0.264}}, "HSE06": {"rho_lambda_1e-16_ohm_m2": {"xx": 19.3, "xz": 2.14, "yy": 42.4, "zx": 2.14, "zz": 29.8, "mean": 27.4}, "mean_speed_1e5_m_s": 6.46, "ballistic_conductance_1e15_S_m2": {"(001)": 0.275, "(100)": 0.346, "(010)": 0.211, "(110)": 0.284, "(101)": 0.28, "(011)": 0.228, "(111)": 0.267}}}, "at_0_K": {"Hall_coefficient_1e-10_m3_C": {"r²SCAN": {"equal_mean_free_paths": {"xx": 2.52, "xz": -3.32, "yy": 1.79, "zx": -2.0, "zz": 4.21, "mean": 2.84}, "equal_relaxation_times": {"xx": 0.803, "xz": 3.11, "yy": 1.61, "zx": 2.0, "zz": 3.01, "mean": 1.81}}}, "largest_change_of_a_component_with_finer_meshes_and_sheets_in_r²SCAN": {"equal_mean_free_paths": {"1e-10_m3_C": 0.013, "percent_of_the_largest_component": 0.3}, "equal_relaxation_times": {"1e-10_m3_C": 0.004, "percent_of_the_largest_component": 0.1}}}, "copper_calculated_likewise": {"Hall_coefficient_at_295_K_1e-10_m3_C": {"with_the_phonons'_scattering": {"r²SCAN": -0.399, "PBEsol": -0.389, "RPBE": -0.477}, "equal_mean_free_paths": {"r²SCAN": -0.357, "PBEsol": -0.358, "LAK": -0.35, "HSE06": -0.375}, "equal_relaxation_times": {"r²SCAN": -0.452, "PBEsol": -0.453, "LAK": -0.444, "HSE06": -0.472}}, "transverse_magnetoresistance_at_100_T_nm_percent": {"r²SCAN": 0.027, "PBEsol": 0.027, "LAK": 0.027, "HSE06": 0.028}}, "structure_in_r²SCAN": {"conventional_cell": {"lengths_A": [6.1464, 6.236, 8.471], "angles_deg": [90.0, 95.14, 90.0]}, "primitive_vectors_A": [[6.1464, 0.0, 0.0], [0.0, 6.236, 0.0], [-0.7594, 0.0, 8.4369]], "fractional_sites": [["Co", 0.2637, 0.1178, 0.8334], ["Co", 0.7363, 0.6178, 0.6666], ["Co", 0.7363, 0.8822, 0.1666], ["Co", 0.2637, 0.3822, 0.3334], ["Al", 0.0, 0.0, 0.0], ["Al", 0.0, 0.5, 0.5], ["Al", 0.0874, 0.7101, 0.2296], ["Al", 0.9126, 0.2101, 0.2704], ["Al", 0.9126, 0.2899, 0.7704], ["Al", 0.0874, 0.7899, 0.7296], ["Al", 0.2159, 0.1142, 0.5435], ["Al", 0.7841, 0.6142, 0.9565], ["Al", 0.7841, 0.8858, 0.4565], ["Al", 0.2159, 0.3858, 0.0435], ["Al", 0.3905, 0.6915, 0.4972], ["Al", 0.6095, 0.1915, 0.0028], ["Al", 0.6095, 0.3085, 0.5028], ["Al", 0.3905, 0.8085, 0.9972], ["Al", 0.4067, 0.0362, 0.267], ["Al", 0.5933, 0.5362, 0.233], ["Al", 0.5933, 0.9638, 0.733], ["Al", 0.4067, 0.4638, 0.767]]}, "notes_on_the_results": {"doubts": ["In HSE06 the program warned of a possible lower state, with a gap or unpaired spins, though true metals can get that warning too. None was searched for.", "In r²SCAN its ρλ differs 2.1-fold between directions, so a polycrystal's Hall coefficient can lie far from this mean."]}, "run_times": ["r²SCAN relaxation of the crystal, with a search for lower electronic states, in our DFT code (22 atoms): 421 s on 32 vCPUs (AMD EPYC).", "r²SCAN Fermi sheets at 295 K, with their orbits in a magnetic field, in our DFT code (22 atoms): 485 s on 16 vCPUs (Intel Xeon).", "r²SCAN Fermi sheets at 0 K, with their orbits in a magnetic field, in our DFT code, 2 runs (22 atoms): 98 to 151 s each on 16 vCPUs (AMD EPYC, AMD EPYC 9755).", "PBEsol Fermi sheets at 295 K, with their orbits in a magnetic field, in our DFT code, in which at least one calculation stopped for want of memory: 603 s on 16 vCPUs (Intel Xeon).", "PBEsol Fermi sheets at 295 K, with their orbits in a magnetic field, in our DFT code (22 atoms): 130 s on 16 vCPUs (Intel Xeon).", "LAK Fermi sheets at 295 K, with their orbits in a magnetic field, in our DFT code (22 atoms): 794 s on 16 vCPUs (Intel Xeon).", "HSE06 Fermi sheets at 295 K, with their orbits in a magnetic field, in our DFT code (22 atoms): 731 s on 16 vCPUs (Intel Xeon).", "PBEsol Fermi sheets at 295 K, for the sum over their triangles, in our DFT code (22 atoms): 508 s on 16 vCPUs (AMD EPYC)."]}